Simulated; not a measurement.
{"formula": "C8H10Mn3N8O10", "space_group": "P2_1/c", "property": "orbital make-up of the electronic states", "method": {"name": "r²SCAN+rVV10, with Löwdin's projections of the states", "program": "our DFT code", "known_error": "In our tests on 61 crystals, our DFT code and VASP agreed within 0.05 eV on a centre and 1 point on a share nine times in ten, but another choice of orbitals often changes a share by 10 to 60% of itself, and typically moves a centre by 0.1 eV, or by 0.3 for an early metal's d and 0.7 for a metal's p."}, "notes": ["Our DFT code projects the states on free atoms' orbitals, made orthogonal by Löwdin's method, and our own script averages over energy, so counts and shares are approximate.", "A shell's centre is the mean energy of the middle 80% of its filled states, over all its element's atoms, and its marks are the means around their 10% and 90% points. Its count includes its share of the bonds, so a formally empty shell has one too.", "Energies are from the valence-band top, and states are counted down to −12 eV. A shell may have gaps between its marks, so its centre is a mean and needn't be a level. Weight in a distant band can pull a mark far out, and the centre too.", "The shares of the highest filled and the lowest empty state are means over any states that are degenerate with them. Those within 0.3 eV can differ, since a flatter band nearby can outweigh that state.", "The rest of the states lies in shells that aren't named, such as most elements' outer s, or in no orbital, as between the atoms. Most metals' empty p shells aren't projected on, so their neighbours' counts and shares take in part of that weight.", "The remaining notes are on the crystal's structure and ground state.", "Without a U, the gap in r²SCAN+rVV10 of a compound with moments on an open d shell can be several times too narrow.", "r²SCAN+rVV10 can choose the wrong magnetic order, or give one to a crystal that really has none."], "caution": "Some of these results are doubtful; see the notes after them.", "structure": {"cell": {"a": 11.999, "b": 9.378, "c": 6.931, "beta": 97.44}, "sites": [["Mn", "2a", 0, 0, 0], ["Mn", "4e", 0.3829, 0.0068, 0.6257], ["C", "4e", 0.222, 0.0472, 0.2427], ["C", "4e", 0.2313, 0.6027, 0.6786], ["C", "4e", 0.3083, 0.7138, 0.7194], ["C", "4e", 0.4214, 0.7292, 0.8272], ["O", "4e", 0.1384, 0.1172, 0.1679], ["O", "4e", 0.2956, 0.0975, 0.3737], ["O", "4e", 0.3548, 0.1286, 0.8725], ["O", "4e", 0.4679, 0.6214, 0.9143], ["O", "4e", 0.4671, 0.6494, 0.3302], ["N", "4e", 0.0573, 0.0773, 0.7249], ["N", "4e", 0.1407, 0.6601, 0.5705], ["N", "4e", 0.1582, 0.7021, 0.0475], ["N", "4e", 0.2593, 0.6679, 0.1361], ["H", "4e", -0.0102, 0.1062, 0.6275], ["H", "4e", 0.1004, 0.0019, 0.6597], ["H", "4e", 0.1065, 0.1662, 0.7432], ["H", "4e", 0.3254, 0.2272, 0.8648], ["H", "4e", 0.4157, 0.1299, 0.9821]], "relaxed_in": "r²SCAN+rVV10", "starting_structure": "a measured one from the Crystallography Open Database"}, "values": {"filled_shells": {"Mn 3d": {"electrons_per_atom": 5.2, "centre_eV": -2.44, "lower_mark_eV": -5.3, "upper_mark_eV": -0.8}, "C 2p": {"electrons_per_atom": 1.9, "centre_eV": -7.17, "lower_mark_eV": -11.0, "upper_mark_eV": -3.0}, "O 2p": {"electrons_per_atom": 4.8, "centre_eV": -5.81, "lower_mark_eV": -9.6, "upper_mark_eV": -3.2}, "N 2p": {"electrons_per_atom": 3.4, "centre_eV": -5.86, "lower_mark_eV": -9.3, "upper_mark_eV": -3.2}, "H 1s": {"electrons_per_atom": 0.4, "centre_eV": -8.36, "lower_mark_eV": -10.0, "upper_mark_eV": -6.7}}, "shares_within_0.3_eV_of_the_valence_band_top_percent": {"Mn 3d": 59, "N 2p": 26, "O 2p": 5, "the rest": 8}, "shares_within_0.3_eV_of_the_conduction_band_bottom_percent": {"C 2p": 48, "O 2p": 26, "N 2p": 16, "Mn 3d": 5, "the rest": 4}, "shares_of_the_highest_filled_state_percent": {"Mn 3d": 59, "N 2p": 26, "O 2p": 5, "the rest": 8}, "shares_of_the_lowest_empty_state_percent": {"C 2p": 48, "O 2p": 26, "N 2p": 16, "Mn 3d": 3, "H 1s": 1, "the rest": 5}}, "ground_state": {"method": "r²SCAN+rVV10", "program": "our DFT code", "energy_above_hull_meV_per_atom": 143, "magnetic_order": "antiferromagnetic", "kind_of_order_is_decided_in_this_method": false}, "notes_on_the_results": {"notes": ["What a shell has below the lowest energy that is counted, as in the 2s bands of N, O and F, is left out, so its count can be short. That limit may run through a band here, so the marks and centres of C 2p may depend on it.", "The remaining notes are on the crystal's structure and ground state.", "Its volume ends 8% smaller than in the measured structure from which it began.", "The magnetic order is undecided, since the lowest states are too close to rank with confidence.", "The gap depends on the order: in r²SCAN+rVV10 and on the same k-points, another state, with a net moment of 5.0 μB per formula unit, has a gap that is 0.06 eV narrower."]}, "run_times": {"this_property": ["Our DFT code, r²SCAN+rVV10 single point with density of states (78 atoms, 36 k-points, 240-point k-mesh for the density of states, spin-polarised): 9.3 min on 16 vCPUs (AMD EPYC)."]}}